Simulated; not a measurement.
{"property": "adsorption energy", "adsorbate": "NH3", "adsorbate_name": "ammonia", "adsorbate_formula": "H3N", "surface": "a free monolayer of h-BN", "series": ["Adsorption of the hydrides of C, N, O and F on a free monolayer of h-BN, changing the element", "Adsorption of the hydrides of group 15 on a free monolayer of h-BN, changing the element", "Adsorption of NHx on a free monolayer of h-BN, changing the number of H", "Adsorption of NH3 on layered materials, changing the material"], "definition": "The energy of the slab with one adsorbate, less those of the relaxed clean slab and the free adsorbate, so that a negative one means binding. It has no zero-point, thermal or spin–orbit term.", "method": "Plane-wave PAW DFT, with a dipole correction and Gaussian smearing of 0.01 eV, extrapolated to none. r²SCAN+rVV10 relaxed the slabs at a cutoff of 570 eV with the Γ point. rev-vdW-DF2, RPBE-D3, HSE06-D3 and ωB97M-V are self-consistent single points on those structures, at 510 eV (570 for ωB97M-V). D3 is the dftd3 library's, with zero damping for RPBE and Becke–Johnson damping for HSE06. The free adsorbate is in a box, at Γ. The DFT code's cutoffs are the middle of a smooth edge, and its single points have its search for lower electronic states. The slab's runs have no spin, and that with the adsorbate was tested for a magnetic state.", "slab": "The sheet has the bulk crystal's lattice, and one atom is held so that it can't drift. Its cell has 25 B and 25 N, and one adsorbate on one side, which is 0.74 per nm².", "search": "The learned potential PET-MAD with D3 proposed poses from 80 starts and 48 further moves. DFT took a few steps in 10 trials, and went on to relax 4. The search was for the whole molecule, and didn't look for its reactions, whose products may lie much lower. Starts were put in contact, so a barrier may lie between the gas and a structure here.", "known_errors": "Against 9 measured energies of hydrocarbons, N₂ and CO on graphite or graphene, r²SCAN+rVV10 passed our check. It missed them by 0.01 eV on average (3% of their mean), and changes between like cases by 0.02 eV (7%). The other methods' errors in the energies were 6% in rev-vdW-DF2 and 6% in RPBE-D3. No other layered crystal was checked, so this case counts as unchecked. In 76 adsorptions of molecules on silicon and, less often, its oxide and nitride, mostly weak ones, the mean differences from our values corrected to CCSD(T) were 8% (0.05 eV) for r²SCAN+rVV10, 10% for rev-vdW-DF2, 12% for ωB97M-V, 15% for RPBE-D3 and 17% for HSE06-D3. In 70 random cases, two searches that were at least as thorough as this one differed by over 0.05 eV in five (by up to 1.2 eV, or about 50%), and in a sixth only one of them found a minimum with the molecule whole. So a lower structure is missed in a few per cent or more. In 25 cases, 1.3 to 2 times the area moved the energy by 0.02 eV on average (1%), and 0.19 at most. In 27 cases on nine crystalline faces, a slab half as thick again moved it by 0.01 eV on average (1%) and 0.08 at most, but on rutile TiO₂(110) the thickness moved it by up to 0.3 eV (12%).", "adsorption_energy_eV": {"r²SCAN+rVV10": -0.15, "rev-vdW-DF2": -0.13, "RPBE-D3": -0.13, "HSE06-D3": -0.13, "ωB97M-V": -0.15}, "agreement": "The 5 functionals agree on the sign. They span 0.02 eV, or 13% of r²SCAN+rVV10's value.", "in_r²SCAN+rVV10": {"geometry": {"about": "A bond here is a distance within 0.4 Å of the sum of two covalent radii, or 0.3 Å with H.", "binding": "No atom of it is within bonding distance of the surface, and it has no ordinary hydrogen bond.", "pair_that_comes_nearest_to_a_bond_ang": {"adsorbate N to surface B": 3.12}, "height_of_its_lowest_N_over_the_outermost_B_and_N_ang": 3.05, "its_most_changed_bonds_free_and_adsorbed_ang": {"N–H": [[1.013, 1.014], [1.013, 1.013], [1.013, 1.013]]}, "largest_move_in_the_slab_but_for_H_ang": {"N": 0.03}, "shortest_distance_to_its_periodic_images_ang": 10.98}, "parts_of_the_energy_eV": {"straining_the_slab": 0.0, "straining_the_adsorbate": 0.0, "joining_the_two_in_those_shapes": -0.15}, "rVV10's_term_within_the_whole_eV": -0.08, "bader_charges_e": {"net_on_the_adsorbate's_atoms": 0.0}, "dipole_of_the_free_adsorbate_debye": 1.5, "shift_of_the_vacuum_level_on_adsorption_eV": -0.21, "vibrations": {"about": "Harmonic and unscaled. The slab is fixed. Modes against the surface are rough, and those under 100 cm⁻¹ aren't listed.", "free_per_cm": [3594, 3594, 3467, 1668, 1667, 1039], "adsorbed_per_cm": [3587, 3581, 3457, 1662, 1658, 1049, 156, 121], "change_of_zero_point_energy_on_adsorption_eV": 0.03}, "structure": {"about": "In Å, from the slab's nearest atom, with z along the outward normal.", "cell_ang": [[12.503, 0.0, 0.0], [-6.251, 10.828, 0.0], [0.0, 0.0, 17.0]], "adsorbate": ["N -0.22 -0.90 3.07", "H -1.13 -0.60 2.75", "H -0.30 -1.02 4.07", "H 0.40 -0.11 2.92"], "nearest_atoms_of_the_slab": ["N 0.00 0.00 0.00", "B -1.25 0.72 0.01", "B 0.00 -1.45 0.01", "N -2.50 0.00 0.03", "B 1.25 0.72 0.01", "N -1.25 -2.17 0.00", "B -2.50 -1.45 0.01", "N 2.50 0.00 0.02", "N 1.25 -2.17 0.00", "N 1.25 2.17 0.02", "B 2.50 -1.45 0.01", "N -1.25 2.17 0.02"]}}, "orbital_levels_from_the_vacuum_eV": {"about": "A thin slab's edges differ from a thick crystal's, and may be those of either face. An empty level within 1.2 eV of the vacuum is left out.", "r²SCAN+rVV10": {"clean_slab_over_the_whole_zone": {"highest_filled": -6.03}, "free_adsorbate": {"highest_filled": -6.49}, "clean_slab_on_the_mesh": {"highest_filled": -6.44}, "with_the_adsorbate_on_the_mesh": {"highest_filled": -6.2, "shares_of_those_on_the_adsorbate": [0.04]}}, "HSE06": {"clean_slab_over_the_whole_zone": {"highest_filled": -6.57}, "free_adsorbate": {"highest_filled": -7.36}, "clean_slab_on_the_mesh": {"highest_filled": -7.0}, "with_the_adsorbate_on_the_mesh": {"highest_filled": -6.78, "shares_of_those_on_the_adsorbate": [0.0]}}}, "runs_below": "They are those on the slab with its adsorbate, and any that ran out of memory. The references' had like inputs, and are left out with their warnings. The first steps were stopped after six on purpose, which the DFT code can call a failure.", "run_times": ["search for poses with the learned potential PET-MAD-S 1.6.0 and D3 (54 atoms): 646 s on 16 vCPUs (AMD EPYC).", "r²SCAN+rVV10 first steps from several poses in the DFT code, 3 runs (54 atoms): 80 to 154 s each on 8 vCPUs (AMD EPYC).", "r²SCAN+rVV10 relaxation, 3 runs (54 atoms): 14 to 17 s each on 8 vCPUs (AMD EPYC).", "r²SCAN+rVV10 forces at displaced structures, for vibrations, in the DFT code (54 atoms): 268 s on 8 vCPUs (AMD EPYC).", "r²SCAN+rVV10 single point, 2 runs (54 atoms): 46 to 97 s each on 8 vCPUs (AMD EPYC).", "rev-vdW-DF2 and RPBE single points (54 atoms): 17 s on 8 vCPUs (AMD EPYC).", "HSE06 single point (54 atoms): 14 s on one H200.", "ωB97M-V single point (54 atoms): 16 s on one H200."]}